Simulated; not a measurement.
{"material": "amorphous SiO₂/largely crystalline HfO₂ with an oxide layer of 75% Mo and 25% Pb", "family": "dipole layers between amorphous silica and largely crystalline hafnia", "design": {"dopant": "Mo", "codopant": "Pb", "share": 25}, "added_cations_1e14_per_cm2": {"Mo": 5.44, "Pb": 1.81}, "method": "Learned potentials made this structure. NEP89 quenched the two films, and PET-MAD relaxed them, and then, with every mass set to 25 u, melted the middle of the stack at 5000 K, held it at 3200 K for 4.5 ps, cooled it to 1400 K in 9 ps and then to 100 K, and relaxed it. r²SCAN at 500 eV (PAW, Γ point, dipole correction) then relaxed it for up to 12 steps, towards 0.12 eV/Å. Atoms tagged 0 stayed where the potentials put them, and those tagged 2 moved as one body. The undoped stacks' and crystalline oxides' values were calculated beforehand in the DFT code, with the same PAW files. A threshold shift is the vacuum step of a blank, which is the same stack with a layer of HfO₂, less this stack's.", "check_against_measurements": "This method missed its check: for six elements, differences between mean shifts were 0.32 V off, where 0.25 was allowed and predicting no change gives 0.44. That supports a large change's direction, and not its size. The other quantities are unchecked. No measured shift was compared for Mo. No measured shift was compared for Pb.", "limits": "There is no silicon channel, gate metal or fixed charge, and the layer was put at the interface by hand. The potentials have no explicit long-range electrostatics. PET-MAD's energies favour large dipoles more than r²SCAN's do, so it probably exaggerates differences between layers. The slab's free faces can set its gap. The melt's height is fixed by an assumed volume for each oxide, which the added thickness mostly repeats.", "note": "This is one small glass. Its step scatters from glass to glass by 0.6 to 1.2 V, depending on the layer, so only the mean of many is a prediction. A state's shares are as the DFT code divides it among the atoms, and another division would give other shares.", "zero_of_the_shifts": "The blank only adds HfO₂ to HfO₂, which should shift nothing, yet its vacuum step lies 0.26 ± 0.05 V from that of the stack with no layer, for an unknown cause. So the zero of these shifts is unsure by about that much, and those from the blank were mostly more negative than the measured ones.", "threshold_shift_of_all_cells_V": {"mean": -0.467, "standard_error": 0.072, "cells": 124, "mean_from_the_stack_with_no_layer": -0.209}, "r2SCAN": {"vacuum_step_hafnia_less_silica_eV": -1.117, "slab_gap_eV": 2.684, "highest_filled_state_shares": {"Si": 0.0, "O": 0.95, "Hf": 0.05, "Mo": 0.0, "Pb": 0.0}, "lowest_empty_state_shares": {"Si": 0.0, "O": 0.37, "Hf": 0.03, "Mo": 0.6, "Pb": 0.0}, "threshold_shift_V": -0.301, "largest_force_left_eV_per_angstrom": 0.095, "dopants": {"Mo": {"effective_coordination_number": 4.09, "oxygen_bond_angstrom": 1.799, "share_of_its_oxygens_on_Si": 0.04, "share_of_its_oxygens_on_Hf": 0.6}, "Pb": {"effective_coordination_number": 3.34, "oxygen_bond_angstrom": 2.383, "share_of_its_oxygens_on_Si": 0.17, "share_of_its_oxygens_on_Hf": 0.5}}, "Si_O_Si_bridges": 47, "oxygens_on_one_Si": 2, "O_O_bonds": 0}, "structure_from_the_learned_potentials": {"cell_angstrom": [10.5, 10.5, 31.0], "elements": "Si O O Si Si Si Si O O Si Si O Si O O O O O O Si O O Si O O O O Si O Si O Si O O O O O O Si O O O Si O Si O Si Si O Si O Si Si O O Si O O O O O O O Si O Si O O O O O O O O O Hf Hf Hf O O O Hf O Hf O Hf O Hf Hf Hf O O O Hf O O Hf Hf O O Hf Hf O O O Hf O O Hf O O Hf O O O O O Hf Hf O O Hf O O Hf O O Hf Hf O O O O O O O O O O O Hf O O O O O O O Mo O Mo Mo O O O Mo O O Mo O O O O Pb O O Pb Mo O O O O", "tags": "0001100000110101011101100110010111110111010011111000110111100100101010101212122222122221221121121121212111221112112121221122122221112112112111221111111111111111111111111111", "positions_angstrom": [[0.76, 0.581, 6.126], [4.452, 4.374, 8.292], [8.65, 3.185, 7.015], [4.003, 3.613, 12.284], [9.686, 4.906, 10.699], [4.683, 7.5, 6.826], [5.706, 1.906, 6.219], [0.191, 9.733, 6.833], [2.17, 0.05, 5.474], [8.631, 1.666, 6.426], [6.216, 7.227, 10.834], [4.614, 7.162, 10.555], [9.533, 9.768, 7.975], [7.107, 0.71, 11.842], [4.379, 6.017, 6.213], [0.528, 4.249, 11.374], [1.183, 1.844, 7.051], [4.494, 10.277, 11.784], [8.27, 4.459, 11.432], [8.53, 0.901, 12.634], [5.341, 3.475, 5.954], [5.83, 10.303, 9.58], [7.026, 4.774, 12.495], [3.704, 10.429, 7.729], [3.813, 7.754, 8.181], [3.501, 2.069, 12.389], [10.04, 6.519, 10.644], [9.352, 4.511, 7.619], [2.787, 3.875, 6.315], [1.215, 4.844, 12.744], [4.206, 8.718, 5.835], [9.131, 3.684, 14.236], [10.329, 9.972, 9.4], [7.851, 4.678, 13.917], [1.336, 9.03, 18.419], [9.759, 0.784, 11.594], [7.197, 1.58, 5.676], [6.617, 8.683, 11.411], [3.24, 4.318, 9.352], [6.558, 6.247, 12.064], [8.646, 0.603, 7.669], [3.926, 4.015, 10.74], [1.56, 3.396, 7.263], [2.054, 3.38, 8.808], [3.289, 7.211, 9.622], [2.759, 4.385, 13.038], [0.764, 7.399, 11.313], [3.342, 0.853, 11.334], [2.029, 7.93, 10.372], [7.62, 7.162, 7.974], [9.89, 1.242, 5.433], [4.726, 0.668, 8.759], [6.023, 10.158, 11.202], [1.821, 0.306, 11.186], [8.622, 8.436, 7.971], [0.302, 10.231, 10.939], [7.076, 6.866, 9.492], [3.801, 1.387, 9.864], [5.592, 3.932, 12.648], [9.582, 4.357, 9.215], [0.354, 4.46, 6.984], [0.15, 8.828, 11.756], [4.675, 0.869, 5.499], [4.265, 4.461, 6.668], [8.651, 10.174, 13.719], [3.661, 10.243, 6.104], [2.586, 5.781, 9.406], [8.454, 5.859, 7.39], [1.269, 6.47, 12.556], [5.608, 1.663, 7.836], [8.758, 2.286, 13.46], [6.298, 7.531, 7.087], [5.457, 1.661, 18.35], [6.406, 1.562, 25.565], [7.194, 3.552, 19.561], [4.968, 1.561, 24.039], [5.856, 8.408, 20.114], [10.224, 5.056, 24.035], [6.08, 10.31, 23.752], [8.851, 5.055, 25.503], [3.554, 6.816, 23.56], [10.218, 1.56, 24.036], [9.91, 1.502, 21.998], [4.966, 8.562, 24.045], [3.552, 10.314, 23.557], [7.554, 10.309, 25.137], [8.813, 3.301, 23.552], [3.252, 6.59, 21.49], [7.556, 6.808, 25.137], [7.557, 3.306, 25.135], [7.035, 0.295, 16.008], [10.403, 2.99, 20.009], [3.595, 8.566, 25.517], [0.846, 1.298, 20.626], [4.79, 1.562, 21.867], [8.806, 6.811, 23.552], [3.54, 0.006, 21.446], [8.495, 10.208, 21.46], [1.154, 8.561, 25.564], [1.628, 3.66, 18.079], [2.304, 6.811, 25.142], [0.708, 4.819, 19.62], [6.089, 3.309, 23.744], [2.435, 0.987, 17.56], [6.639, 3.056, 16.2], [3.457, 3.13, 21.471], [0.84, 3.308, 23.744], [6.412, 5.057, 25.565], [3.273, 9.754, 17.785], [8.272, 1.538, 18.189], [2.788, 1.878, 19.907], [2.305, 3.308, 25.138], [5.866, 8.373, 17.976], [2.231, 4.814, 21.022], [0.833, 6.81, 23.751], [7.361, 8.478, 21.557], [0.831, 10.312, 23.751], [8.646, 6.717, 21.255], [2.301, 10.312, 25.141], [8.847, 8.561, 25.507], [4.513, 3.705, 19.764], [5.935, 5.081, 20.325], [3.596, 1.561, 25.513], [3.562, 3.307, 23.556], [8.794, 3.529, 21.289], [6.081, 6.812, 23.753], [1.16, 5.058, 25.564], [10.218, 8.561, 24.037], [4.972, 5.058, 24.04], [10.049, 5.113, 21.934], [1.54, 7.32, 20.685], [9.908, 8.547, 21.866], [8.803, 10.311, 23.55], [4.65, 5.019, 21.956], [2.138, 1.628, 22.139], [6.407, 8.56, 25.567], [1.702, 9.894, 20.929], [4.714, 10.286, 16.425], [1.154, 1.564, 25.566], [4.169, 9.759, 19.568], [3.487, 2.836, 18.189], [9.933, 10.342, 19.981], [3.6, 5.06, 25.509], [8.846, 1.555, 25.51], [1.283, 6.227, 18.234], [3.939, 4.983, 17.527], [4.496, 8.6, 21.833], [3.995, 2.474, 16.211], [9.354, 9.639, 15.356], [0.083, 8.551, 14.999], [6.993, 1.588, 19.277], [5.603, 1.688, 15.788], [7.411, 5.027, 21.72], [7.019, 6.717, 19.824], [2.022, 5.58, 15.569], [2.653, 6.127, 17.046], [9.541, 7.747, 19.527], [7.665, 1.698, 21.119], [6.304, 9.087, 16.396], [5.561, 1.598, 14.116], [10.135, 0.47, 16.142], [9.342, 3.521, 15.84], [4.521, 6.716, 20.003], [7.941, 4.622, 17.204], [6.933, 10.26, 19.866], [9.267, 5.236, 19.678], [1.078, 2.438, 16.066], [0.499, 8.639, 19.919], [8.216, 8.636, 16.434], [5.858, 8.092, 15.115], [3.215, 7.846, 16.906], [0.112, 4.289, 13.821]]}, "structure_after_r2SCAN": {"cell_angstrom": [10.5, 10.5, 31.0], "elements": "Si O O Si Si Si Si O O Si Si O Si O O O O O O Si O O Si O O O O Si O Si O Si O O O O O O Si O O O Si O Si O Si Si O Si O Si Si O O Si O O O O O O O Si O Si O O O O O O O O O Hf Hf Hf O O O Hf O Hf O Hf O Hf Hf Hf O O O Hf O O Hf Hf O O Hf Hf O O O Hf O O Hf O O Hf O O O O O Hf Hf O O Hf O O Hf O O Hf Hf O O O O O O O O O O O Hf O O O O O O O Mo O Mo Mo O O O Mo O O Mo O O O O Pb O O Pb Mo O O O O", "tags": "0001100000110101011101100110010111110111010011111000110111100100101010101212122222122221221121121121212111221112112121221122122221112112112111221111111111111111111111111111", "positions_angstrom": [[0.76, 0.581, 6.126], [4.452, 4.374, 8.292], [8.65, 3.185, 7.015], [3.97, 3.61, 12.284], [9.673, 4.899, 10.705], [4.683, 7.5, 6.826], [5.706, 1.906, 6.219], [0.191, 9.733, 6.833], [2.17, 0.05, 5.474], [8.631, 1.666, 6.426], [6.202, 7.219, 10.83], [4.603, 7.151, 10.547], [9.533, 9.768, 7.975], [7.06, 0.718, 11.818], [4.379, 6.017, 6.213], [0.51, 4.241, 11.386], [1.183, 1.844, 7.051], [4.458, 10.258, 11.766], [8.256, 4.458, 11.439], [8.468, 0.886, 12.637], [5.341, 3.475, 5.954], [5.809, 10.277, 9.573], [6.995, 4.752, 12.49], [3.704, 10.429, 7.729], [3.813, 7.754, 8.181], [3.47, 2.067, 12.364], [10.032, 6.511, 10.651], [9.352, 4.511, 7.619], [2.787, 3.875, 6.315], [1.172, 4.825, 12.774], [4.206, 8.718, 5.835], [9.068, 3.663, 14.238], [10.307, 9.967, 9.409], [7.791, 4.661, 13.927], [1.096, 8.648, 18.493], [9.725, 0.74, 11.634], [7.197, 1.58, 5.676], [6.592, 8.672, 11.425], [3.236, 4.323, 9.348], [6.523, 6.22, 12.05], [8.646, 0.603, 7.669], [3.908, 4.037, 10.746], [1.56, 3.396, 7.263], [2.054, 3.38, 8.808], [3.279, 7.206, 9.617], [2.721, 4.368, 13.044], [0.756, 7.382, 11.33], [3.316, 0.846, 11.318], [2.025, 7.908, 10.391], [7.62, 7.162, 7.974], [9.89, 1.242, 5.433], [4.726, 0.668, 8.759], [5.991, 10.145, 11.196], [1.793, 0.304, 11.176], [8.622, 8.436, 7.971], [0.277, 10.215, 10.95], [7.074, 6.869, 9.493], [3.796, 1.389, 9.858], [5.566, 3.897, 12.654], [9.582, 4.357, 9.215], [0.354, 4.46, 6.984], [0.145, 8.813, 11.77], [4.675, 0.869, 5.499], [4.265, 4.461, 6.668], [8.503, 10.196, 13.76], [3.661, 10.243, 6.104], [2.576, 5.781, 9.376], [8.454, 5.859, 7.39], [1.231, 6.454, 12.587], [5.608, 1.663, 7.836], [8.696, 2.285, 13.429], [6.298, 7.531, 7.087], [5.182, 1.264, 18.407], [6.093, 1.155, 25.617], [6.923, 3.14, 19.658], [4.654, 1.154, 24.091], [5.571, 8.001, 20.17], [9.91, 4.649, 24.087], [5.767, 9.902, 23.804], [8.537, 4.648, 25.555], [3.241, 6.409, 23.612], [9.905, 1.153, 24.088], [9.621, 1.085, 22.045], [4.652, 8.155, 24.097], [3.239, 9.907, 23.608], [7.24, 9.902, 25.189], [8.499, 2.893, 23.604], [2.96, 6.191, 21.536], [7.243, 6.401, 25.189], [7.243, 2.898, 25.187], [6.817, -0.075, 15.994], [10.107, 2.599, 20.074], [3.281, 8.159, 25.569], [0.55, 0.892, 20.668], [4.486, 1.156, 21.924], [8.493, 6.403, 23.604], [3.24, -0.398, 21.49], [8.21, 9.801, 21.509], [0.841, 8.154, 25.616], [1.355, 3.217, 18.131], [1.99, 6.403, 25.193], [0.419, 4.42, 19.684], [5.776, 2.902, 23.796], [2.189, 0.589, 17.552], [6.478, 2.675, 16.283], [3.152, 2.722, 21.527], [0.526, 2.901, 23.796], [6.098, 4.649, 25.617], [3.02, 9.369, 17.821], [7.989, 1.125, 18.293], [2.515, 1.435, 19.954], [1.992, 2.901, 25.19], [5.675, 7.983, 18.032], [1.944, 4.402, 21.063], [0.519, 6.403, 23.803], [7.068, 8.067, 21.609], [0.517, 9.904, 23.802], [8.351, 6.317, 21.293], [1.988, 9.904, 25.193], [8.533, 8.153, 25.559], [4.236, 3.282, 19.828], [5.647, 4.67, 20.385], [3.283, 1.154, 25.565], [3.248, 2.9, 23.608], [8.491, 3.113, 21.354], [5.768, 6.404, 23.805], [0.846, 4.651, 25.616], [9.904, 8.154, 24.089], [4.659, 4.651, 24.092], [9.752, 4.706, 21.97], [1.233, 6.887, 20.726], [9.615, 8.14, 21.907], [8.489, 9.904, 23.602], [4.352, 4.617, 22.005], [1.835, 1.235, 22.183], [6.093, 8.152, 25.619], [1.404, 9.489, 21.002], [4.522, 9.912, 16.48], [0.84, 1.157, 25.618], [3.897, 9.35, 19.605], [3.233, 2.426, 18.248], [9.643, 9.942, 20.022], [3.286, 4.652, 25.561], [8.533, 1.148, 25.562], [1.032, 5.797, 18.266], [3.689, 4.573, 17.602], [4.188, 8.187, 21.882], [3.804, 2.102, 16.277], [9.022, 9.572, 15.434], [-0.154, 8.602, 15.06], [6.7, 1.192, 19.363], [5.417, 1.335, 15.834], [7.122, 4.629, 21.778], [6.726, 6.306, 19.876], [1.848, 5.262, 15.602], [2.432, 5.744, 17.117], [9.246, 7.37, 19.549], [7.367, 1.287, 21.211], [6.064, 8.685, 16.438], [5.362, 1.332, 14.161], [9.721, 0.362, 16.357], [9.221, 3.444, 15.838], [4.223, 6.311, 20.048], [7.719, 4.34, 17.238], [6.646, 9.865, 19.94], [8.989, 4.871, 19.706], [0.873, 2.097, 16.103], [0.211, 8.235, 19.967], [7.969, 8.323, 16.377], [5.582, 7.66, 15.195], [3.019, 7.454, 16.997], [0.036, 4.272, 13.821]]}, "run_times": ["melt and quench of 2 cells with the learned potential PET-MAD, 64 runs (172 atoms): 2,298 to 9,386 s each on 4 vCPUs (AMD EPYC, Intel Xeon).", "r²SCAN relaxation, 128 runs (172 atoms): 112 to 1,208 s each on 16 vCPUs (AMD EPYC, Intel Xeon).", "HSE06 single point, 4 runs (172 atoms): 526 to 946 s each on 16 vCPUs (AMD EPYC, Intel Xeon)."]}